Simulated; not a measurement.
{"formula": "EuRu4Sb12", "space_group": "Im-3", "property": "a calculation that gave no result", "of": "relaxed structure and ground state", "method": {"name": "AM05", "program": "VASP 6.6.1", "in_general": "The crystal is relaxed with density functional theory in VASP, a plane-wave PAW code, using AM05, a GGA functional, with spin. DFT starts from a learned potential's guess (PET-MAD or PET-OMat) where that lies near the starting structure, and from the starting structure too where the guess goes far. A few collinear magnetic orders are tried wherever a moment survives, and the relaxation keeps the starting symmetry unless such an order lowers it. All this is at 0 K, for perfectly ordered crystals, without zero-point energy, spin–orbit coupling, a Hubbard U or long-range dispersion forces. VASP gives the energies, forces and stresses, and our own optimiser moves the atoms and the cell, with the stress corrected for the finite cutoff."}, "notes": ["Its times may leave out other runs that it had begun."], "structure": {"relaxed_in": null, "starting_structure": "a calculated one from the Materials Project", "before_relaxation": {"space_group": "Im-3", "cell": {"a": 9.341}, "sites": [["Eu", "2a", 0, 0, 0], ["Ru", "8c", 0.25, 0.25, 0.25], ["Sb", "24g", 0, 0.1584, 0.3419]]}}, "notes_on_the_results": {"notes": ["The electrons did not reach self-consistency."]}, "run_times": {"this_calculation": ["VASP, AM05 single point, 7 runs (spin-polarised): from 3.2 min (17 atoms, 3×3×3 k-mesh, light settings) to 58 min (34 atoms, 54 k-points) on 32 vCPUs, summing to 2.4 h.", "The learned potential PET-OMat, finite-difference Hessian to precondition DFT's relaxation (17 atoms): 9 s on 4 vCPUs (AMD EPYC).", "VASP, AM05 relaxation (17 atoms, 4×4×4 k-mesh, spin-polarised, 3 steps): 12 min on 32 vCPUs (AMD EPYC).", "VASP, AM05 single point with band energies, with its SCF unconverged, 2 runs (17 atoms, 108 k-points, spin-polarised): 33 to 39 min each on 32 vCPUs.", "VASP, check of an input that wasn't run, unfinished: 2 s on 32 vCPUs (Intel Xeon).", "Together these used 123 vCPU-hours."]}}